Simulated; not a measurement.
{"formula": "TiWMoMn", "space_group": "F-43m", "property": "plasma frequency and Fermi velocity", "method": {"name": "r²SCAN", "program": "The DFT code and BoltzTraP2 26.3.1", "known_error": "In our tests on 28 metals, its plasma frequencies missed the measured ones by 13% in the median and were mostly too high, most of all in the magnets Fe and FeSn, at 1.7 and 2.6 times the measured."}, "notes": ["BoltzTraP2 interpolated the bands from 120 irreducible k-points. The sums over the Fermi surface are at 300 K, without spin–orbit coupling. The plasma frequency is Drude's, unscreened. All electrons are taken to have one mean free path λ, which isn't calculated. Correlations that make electrons heavier are left out.", "These are the figures of the magnetic order that is given, and can change much with that order.", "The remaining notes are on the crystal's structure and ground state.", "r²SCAN can give a metal moments that are too large, or that the real one lacks, and can choose the wrong order."], "values": {"plasma_frequency_eV": 5.14, "rms_fermi_velocity_1e5_m_per_s": 5.14, "resistivity_times_mean_free_path_1e-16_ohm_m2": 11.1, "spin_polarisation_of_current_percent": -60}, "structure": {"cell": {"a": 6.151}, "sites": [["Ti", "4a", 0, 0, 0], ["W", "4b", 0.5, 0.5, 0.5], ["Mo", "4c", 0.25, 0.25, 0.25], ["Mn", "4d", 0.75, 0.75, 0.75]], "relaxed_in": "r²SCAN", "starting_structure": "a calculated one from the Alexandria database"}, "ground_state": {"method": "r²SCAN", "program": "dft", "energy_above_hull_meV_per_atom": 79, "magnetic_order": "ferromagnetic"}, "notes_on_the_results": {"notes": ["The mean plasma frequency is 2.30 eV for the majority spin and 4.59 eV for the minority spin, which add in squares. In these sums the two spins have 0.11 and 0.44 states per eV and atom, with root-mean-square velocities of 5.13 and 5.14 × 10⁵ m/s. With one relaxation time, the current's spin polarisation is 60%, in favour of the minority spin."]}, "run_times": {"this_property": ["r²SCAN single point with band energies, 2 runs (4 atoms, 16×16×16 k-mesh, spin-polarised): 30 s (bands at 56 k-points) and 33 s (bands at 120 k-points) on 4 vCPUs (Intel Xeon).", "r²SCAN single point with band energies (4 atoms, 16×16×16 k-mesh, bands at 320 k-points, spin-polarised): 15 s on 16 vCPUs (Intel Xeon).", "BoltzTraP2, band interpolation and Boltzmann transport, 2 runs (4 atoms, 9 bands): 15 s (56 irreducible k-points) and 16 s (120 irreducible k-points) on 4 vCPUs (AMD EPYC).", "Together these used 10 vCPU-minutes."]}}